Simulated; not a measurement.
{"formula": "Cs6MgBr8", "space_group": "Fm-3m", "property": "band gap", "method": {"name": "HSE06, without phonons or spin–orbit coupling, but for the values that name the coupling", "program": "dft"}, "notes": ["The change that spin–orbit coupling makes to the gap is from HSE06 made self-consistent with it."], "values": {"band_gap_eV": 4.88, "gap_type": "indirect", "valence_top_at": "X", "conduction_bottom_at": "Γ", "least_direct_gap_eV": 4.98, "least_direct_gap_at": "Γ", "band_gap_with_spin_orbit_eV": 4.76, "least_direct_gap_with_spin_orbit_eV": 4.81}, "structure": {"cell": {"a": 14.122}, "sites": [["Cs", "24d", 0, 0.25, 0.25], ["Mg", "4a", 0, 0, 0], ["Br", "8c", 0.25, 0.25, 0.25], ["Br", "24e", 0.1944, 0, 0]], "relaxed_in": "r²SCAN+rVV10", "starting_structure": "a calculated one, made by putting other elements into a structure from the Materials Project or the Crystallography Open Database and relaxing it with the learned potential PET-OMat"}, "ground_state": {"method": "r²SCAN+rVV10", "program": "dft", "energy_above_hull_meV_per_atom": 78, "band_gap_eV": 4.21, "magnetic_order": "none"}, "notes_on_the_results": {"on_the_method": {"known_error": "In our tests on ten ionic halides to which it gave 4 to 6 eV, HSE06 was 1.1 to 2.6 eV narrower than the measured band gap."}}, "run_times": {"this_property": ["HSE06 single point with band energies (15 atoms, 2×2×2 k-mesh, bands at 1 k-point): 10 s on 16 vCPUs (Intel Xeon).", "r²SCAN+SOC single point with band energies (15 atoms, 2×2×2 k-mesh, with a search for the band edges over many further k-points): 13 s on 16 vCPUs (Intel Xeon).", "HSE06+SOC single point (15 atoms, 2×2×2 k-mesh): 49 s on 16 vCPUs (Intel Xeon).", "r²SCAN single point, 2 runs (15 atoms): 12 s (16 k-points) and 18 s (4×4×4 k-mesh) on 4 vCPUs (Intel Xeon).", "r²SCAN single point with band energies (15 atoms, 16 k-points, bands at 22 k-points): 6 s on 16 vCPUs (Intel Xeon).", "r²SCAN single point with band energies, 2 runs (15 atoms, 16 k-points): 16 s (bands at 12 k-points) and 30 s (bands at 15 k-points) on 4 vCPUs (Intel Xeon).", "Together these used 26 vCPU-minutes."]}}